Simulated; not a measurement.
{"formula": "Mn2Pd9As", "space_group": "P4/mmm", "property": "electric field gradients and quadrupole couplings", "method": {"name": "r²SCAN", "program": "dft", "known_error": "In our tests on 74 crystals, none a known magnet or with a U, 83 quadrupole couplings lay typically 10% from the measured ones, but small ones can be far off, and in four salts with nearly degenerate d orbitals Fe's Mössbauer splittings were mostly 1.6 to 3 times too large."}, "notes": ["The gradients are for atoms at rest. Vzz is the tensor's principal value of largest size. A coupling is the size of eQVzz/h, for the isotope's tabulated quadrupole moment Q (Stone, IAEA, INDC(NDS)-0833, 2021). A site's number counts its element's sites in the structure's order.", "The gradients are those of the magnetic state, whose order, uneven filling of the orbitals or slight distortion can give a site a gradient or an asymmetry that the structure's symmetry forbids. Where it makes a site's atoms differ, the largest is given. An NQR line leaves out the hyperfine field of that order, which would split it.", "The remaining notes are on the crystal's structure and ground state.", "r²SCAN can give a metal moments that are too large, or that the real one lacks, and can choose the wrong order."], "caution": "Some of these results are doubtful; see the notes after them.", "values": {"sites": {"Mn": {"Vzz_1e21_V_per_m2": 0.27, "asymmetry": 0.0, "isotope": "55Mn", "quadrupole_coupling_size_MHz": 2.13, "highest_NQR_line_MHz": 0.638}, "Pd1": {"Vzz_1e21_V_per_m2": null}, "Pd2": {"Vzz_1e21_V_per_m2": null}, "Pd3": {"Vzz_1e21_V_per_m2": null}, "Pd4": {"Vzz_1e21_V_per_m2": null}, "As": {"Vzz_1e21_V_per_m2": 1.12, "asymmetry": 0.0, "Vzz_axis": "along c", "isotope": "75As", "quadrupole_coupling_size_MHz": 8.44, "highest_NQR_line_MHz": 4.22}}}, "structure": {"cell": {"a": 3.906, "c": 11.729}, "sites": [["Mn", "2g", 0, 0, 0.3359], ["Pd", "1c", 0.5, 0.5, 0], ["Pd", "2e", 0, 0.5, 0.5], ["Pd", "2h", 0.5, 0.5, 0.3329], ["Pd", "4i", 0, 0.5, 0.1666], ["As", "1a", 0, 0, 0]], "relaxed_in": "r²SCAN", "starting_structure": "a guess, made by putting other elements into a known structure and scaling its cell"}, "ground_state": {"method": "r²SCAN", "program": "dft", "energy_above_hull_meV_per_atom": 77, "magnetic_order": "ferromagnetic", "kind_of_order_is_decided_in_this_method": false}, "notes_on_the_results": {"notes": ["In 10²¹ V/m², Vzz comes out as −7.53 (asymmetry 0.00) at Pd1, −1.95 (asymmetry 0.37) at Pd2, −2.04 (asymmetry 0.00) at Pd3 and −5.45 (asymmetry 0.16) at Pd4. That isn't given as a value, since it's what is left of large parts that cancel, on which our codes have disagreed.", "By Löwdin's projections, As's p orbital along the axis of Vzz holds 1.10 electrons, and the two across it 1.10 each on average. These counts move charge from anions to cations, so they compare only between sites with like neighbours, and to about 0.03 electron. In our tests an imbalance of under 0.2 electron followed the gradient poorly.", "At Mn, a coarser mesh of k-points may change the gradient by up to a quarter, or by 0.04 × 10²¹ V/m² where it is small.", "The remaining notes are on the crystal's structure and ground state.", "The magnetic order is undecided, since the lowest states are too close to rank with confidence."]}, "run_times": {"this_property": ["r²SCAN single point with electric field gradients, 2 runs (12 atoms, spin-polarised): 24 s (486 k-points) and 40 s (1,024 k-points) on 16 vCPUs (AMD EPYC).", "r²SCAN single point (12 atoms, 648 k-points, spin-polarised): 37 s on 16 vCPUs (AMD EPYC).", "Together these used 27 vCPU-minutes."]}}